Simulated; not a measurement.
{"formula": "C11H12ClO4P", "space_group": "P-1", "property": "effective masses", "method": {"name": "r²SCAN+rVV10 without spin–orbit coupling or phonons, as the bare bands' conductivity masses, averaged over each edge's carriers at 300 K", "program": "The DFT code and BoltzTraP2 26.3.1"}, "notes": ["A carrier's mass is the harmonic mean over directions.", "The distance to the next band is the least at one k-point, among the states within 0.1 eV of the edge.", "A density-of-states mass gives the effective density of states at 300 K, and can lie under the conductivity mass where a band isn't parabolic.", "Values are capped at 50 mₑ. A heavier mass is only rough, and the interpolation's noise can make it far too light.", "Coordinates of k are in the reciprocal axes of the conventional cell.", "The remaining notes are on the crystal's structure and ground state.", "In a crystal of molecules, the gap in r²SCAN+rVV10 was typically 35 to 45% narrower than by G₀W₀ in our tests."], "caution": "The crystal's structure or ground state is in some doubt; see the notes after the results.", "values": {"electron_mass_mₑ": 3.7, "electron_masses_by_direction_mₑ": {"along b": 1.3, "at 2° from a": 27, "normal to the ab plane": "over 50"}, "electron_density_of_states_mass_mₑ": 6.1, "effective_density_of_conduction_states_at_300_K_per_cm3": 3.8e+20, "conduction_bottom_at": "Γ", "distance_to_the_next_conduction_band_eV": 0.17, "hole_mass_mₑ": 13, "hole_masses_by_direction_mₑ": {"at 12° from c": 6.5, "at 27° from [1−10]": 14, "at 25° from [110]": "over 50"}, "hole_density_of_states_mass_mₑ": 11, "effective_density_of_valence_states_at_300_K_per_cm3": 9.6e+20, "valence_top_at": "zone-boundary point k = (0, 0, 0.5)", "distance_to_the_next_valence_band_eV": 0.19}, "structure": {"cell": {"a": 7.172, "b": 7.74, "c": 10.895, "alpha": 80.62, "beta": 71.45, "gamma": 87.9}, "sites": [["C", "2i", 0.0384, 0.1345, 0.24], ["C", "2i", 0.0627, 0.681, 0.1007], ["C", "2i", 0.064, 0.495, 0.1507], ["C", "2i", 0.1041, 0.2345, 0.8947], ["C", "2i", 0.1186, 0.5942, 0.804], ["C", "2i", 0.1318, 0.7731, 0.7591], ["C", "2i", 0.2009, 0.6719, 0.4272], ["C", "2i", 0.2209, 0.2197, 0.1959], ["C", "2i", 0.2324, 0.3991, 0.1521], ["C", "2i", 0.2973, 0.3271, 0.8299], ["C", "2i", 0.3044, 0.2248, 0.477], ["H", "2i", 0.0277, -0.0059, 0.2734], ["H", "2i", 0.1083, 0.0966, 0.9322], ["H", "2i", 0.1511, 0.6305, 0.3515], ["H", "2i", 0.1187, 0.602, 0.5235], ["H", "2i", 0.1835, 0.8127, 0.4252], ["H", "2i", 0.1749, 0.2541, 0.4467], ["H", "2i", 0.2736, 0.8394, 0.7283], ["H", "2i", 0.352, 0.1467, 0.198], ["H", "2i", 0.3741, 0.4662, 0.1175], ["H", "2i", 0.394, 0.2928, 0.8902], ["H", "2i", 0.3312, 0.0846, 0.4861], ["H", "2i", 0.4307, 0.2971, 0.4055], ["P", "2i", 0.4215, 0.2435, 0.6764], ["O", "2i", 0.289, 0.5141, 0.8097], ["O", "2i", 0.2635, 0.2824, 0.603], ["O", "2i", 0.4034, 0.6257, 0.4071], ["O", "2i", 0.4807, 0.0599, 0.7001], ["Cl", "2i", 0.2863, 0.7935, 0.0309]], "relaxed_in": "r²SCAN+rVV10", "starting_structure": "a measured one from the Crystallography Open Database"}, "ground_state": {"method": "r²SCAN+rVV10", "program": "dft", "energy_above_hull_meV_per_atom": 237, "magnetic_order": "none"}, "notes_on_the_results": {"notes": ["The conduction band comes within 0.02 eV of its bottom at the zone-boundary point k = (0, 0, 0.5) too.", "Electrons, whose edge lies at Γ: 1.30 mₑ along b, 27.4 at 2° from a and 160 normal to the ab plane, with a harmonic mean of 3.70. Their band comes within 0.02 eV of that edge at the zone-boundary point k = (0, 0, 0.5), where the gap counts as direct. Their density-of-states mass, with all bands and valleys, is 6.11 mₑ. At the edge's own wavevector, the next band lies 0.25 eV higher. Among the states within 0.1 eV of the edge, that vertical distance falls to about 0.17 eV.", "Holes, whose edge lies at the zone-boundary point k = (0, 0, 0.5): 6.50 mₑ at 12° from c, 14.5 at 27° from [1−10] and 72 at 25° from [110], with a harmonic mean of 12.7. Their density-of-states mass, with all bands and valleys, is 11.4 mₑ. At the edge's own wavevector, the next band lies 0.27 eV lower. Among the states within 0.1 eV of the edge, that vertical distance falls to about 0.19 eV.", "The remaining notes are on the crystal's structure and ground state.", "The crystal's relaxation moved far from the starting structure.", "Its volume ends 7% smaller than in the measured structure from which it began. The calculation leaves out thermal and zero-point expansion."], "on_the_method": {"known_error": "We have no test on crystals of molecules or on bands as narrow as its electrons' and holes', whose masses depend strongly on the functional, and whose real carriers often hop as small polarons."}}, "run_times": {"this_property": ["r²SCAN+rVV10 single point with band energies, 6 runs (58 atoms, 18 k-points): from 12 s (bands at 1 k-point) to 82 s (bands at 320 k-points) on 16 vCPUs, summing to 4.3 min.", "BoltzTraP2, band interpolation and Boltzmann transport (58 atoms, 4 bands, 595 irreducible k-points): 5 s on 4 vCPUs (Intel Xeon).", "Together these used 70 vCPU-minutes."]}}